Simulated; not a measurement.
{"property": "XPS core-level shifts at a defect", "host": "quartz-type GeO₂", "formula": "GeO2", "space_group": "P3_121", "defect": "Al on a site of Ge next to Si on a site of Ge", "symbol": "Al_Ge–Si_Ge(-1)", "charge": -1, "series": ["Core-level shifts of Al in quartz-type GeO₂", "Core-level shifts of Si in quartz-type GeO₂", "Core-level shifts of the host's atoms around a guest on a site of Ge next to Si on a site of Ge in quartz-type GeO₂"], "method": "Every value is calculated by DFT, and not measured, in the plane-wave PAW program VASP 6.6.1. The cell has 126 sites, on a lattice from r²SCAN in our DFT code, with one mean-value k-point, a cutoff of 410 eV, a finer grid for the density than usual and the PAW files Al_GW, Ge_d_GW, O and Si_GW. The start is the lowest state of this charge in an earlier search of many sites, shapes and spins, in r²SCAN and HSE06. Its relaxation is in the meta-GGA r²SCAN, as a closed shell. That state's bonds, charges and core levels are used to choose at most three atoms, within 5.5 Å of the defect. On that structure, r²SCAN, the screened hybrid HSE06 and the GGA PBEsol give each one's binding energy as the difference of two total energies (ΔSCF), without and with a whole core hole. Its electron leaves the cell, the valence electrons relax, and the atoms and the other core electrons are held. The hole has no spin, and there is no spin–orbit coupling. Such an energy holds a constant of the PAW file, so only its shift is given, from a reference in the same supercell. Our own code aligns each cell with the perfect one by its far atoms' core levels, and takes out the potential of a charged defect's images, as Kumagai and Oba's point charges (Phys. Rev. B 89, 195205) in the crystal's calculated static permittivity. Bader charges are from critic2, with the smooth valence density summed in the whole density's basins, so they can differ from all-electron ones. The warm-ups start from neutral atoms' density, which in a charged cell draws a harmless warning from VASP's mixer (BRMIX).", "definitions": "A positive shift is to a higher binding energy. It's that between two peaks of one sample, with one Fermi level, in the limit of few defects. A defect that moves the Fermi level also moves all the peaks together, which isn't counted. A charged defect's own potential is counted, with no screening by free carriers or by a nearby defect of the other sign. The initial-state part is from the Kohn–Sham core level in the ground state, and the screening part is the rest, which is negative where the electrons screen the hole better than at the reference. The final state is the one that an SCF with a closed shell reached, and there are no satellites, widths or intensities. Few atoms lie beside a dilute defect, so a shift doesn't show that its peak could be seen. A small v is a vacancy.", "lab_check": "This method missed its lab check, whose mark was a mean miss of 25%. On 36 shifts of a host's atom with one or two known bonds changed, r²SCAN's mean miss was 0.63 eV, or 56% of the measured shifts' mean size (59% in HSE06 and 52% in PBEsol). Of the 34 that were measured at 0.3 eV or more, it gave 33 the right sign and 1 almost no shift, but it gave the smaller shift of Si–H in silicon the wrong sign. All are lines of O, C, Si, Ge or As, so no metal's line was checked, and none was measured at a lone defect in a bulk crystal. They are of the same bond at a surface, at an interface or in a film, where its strain, screening and charge differ. Our shift was too large in 13 of the 14 where our defect was charged (mostly O–H), and too small in 15 of the 22 where it was neutral. On 6 shifts between two forms of a guest, mostly in heavily doped or implanted samples, r²SCAN's mean miss was 2.55 eV (89%), with every sign right. Most of that miss is from two shifts in SiO₂ between forms of opposite charge, which it made about 2.5 times too large.", "known_error": "In our tests in r²SCAN, a cell about twice as large moved 35 shifts at 16 charged defects by a mean 0.02 eV (1.5% of their mean size) and at most 0.08, and 12 shifts at 6 neutral ones by a mean 0.04 eV (6%) and at most 0.15, at a deep defect in silicon. A cutoff of 600 eV with harder PAW files for the light elements moved 20 shifts by a mean 0.01 eV (0.7%). Like atoms' core levels in the perfect cells differ by up to 0.04 eV, and mostly by under 0.01, so a shift of under 0.1 eV means little. Searching 61 defects again, with three times the random moves, found a lower state at 7 of their 183 stable charges (4%).", "notes": ["In our tests on a few gas molecules, the frozen core of this PAW file for Al put two Al 2p shifts a mean 0.15 eV (12%) off all-electron ΔSCF's in PySCF.", "In our tests on a few gas molecules, the frozen core of this PAW file for Si made Si 2p shifts about 10% larger than all-electron ΔSCF's in PySCF with bonds to F or Cl, and about 20% with bonds to O."], "lines": [{"line": "Al 2p", "atom": "Al1", "which": "the defect's own Al", "neighbours_in_r²SCAN": "4 O at 1.74 to 1.75 Å", "Bader_charge_in_r²SCAN_e": 2.5, "against": "the line of Al_Ge(-1) in the same crystal", "shift_eV": {"r²SCAN": 0.03, "HSE06": 0.04, "PBEsol": 0.04}, "agreement_between_methods": "The three methods agree that it's within 0.1 eV of zero. They span 0.01 eV.", "parts_in_r²SCAN_eV": {"initial_state": -0.02, "screening": 0.05}, "alignment_and_images_included_in_r²SCAN_eV": 0.03, "reference_sites_in_r²SCAN": [{"neighbours": "4 O at 1.75 Å", "Bader_charge_e": 2.5}]}, {"line": "Si 2p", "atom": "Si2", "which": "the defect's own Si", "neighbours_in_r²SCAN": "4 O at 1.59 to 1.65 Å", "Bader_charge_in_r²SCAN_e": 3.23, "against": "the line of Si_Ge(0) in the same crystal", "shift_eV": {"r²SCAN": -0.99, "HSE06": -1.01, "PBEsol": -0.97}, "agreement_between_methods": "The three methods agree on the sign. They span 0.04 eV, or 4% of their mean size.", "parts_in_r²SCAN_eV": {"initial_state": -1.04, "screening": 0.05}, "alignment_and_images_included_in_r²SCAN_eV": -0.54, "reference_sites_in_r²SCAN": [{"neighbours": "4 O at 1.63 Å", "Bader_charge_e": 3.24}]}, {"line": "O 1s", "atom": "O3", "which": "the O whose bonds the defect changes most, or one of several such, which is on or near a site of its own, 1.6 Å from the nearest part of the defect", "neighbours_in_r²SCAN": "1 Si at 1.59 Å and 1 Al at 1.74 Å", "Bader_charge_in_r²SCAN_e": -1.62, "against": "the line of O in the perfect crystal", "shift_eV": {"r²SCAN": -1.61, "HSE06": -1.69, "PBEsol": -1.59}, "agreement_between_methods": "The three methods agree on the sign. They span 0.10 eV, or 6% of their mean size.", "parts_in_r²SCAN_eV": {"initial_state": -2.28, "screening": 0.67}, "alignment_and_images_included_in_r²SCAN_eV": -0.54, "reference_sites_in_r²SCAN": [{"neighbours": "2 Ge at 1.75 to 1.76 Å", "Bader_charge_e": -1.26}]}], "structure_in_r²SCAN": {"shape": "One Al lies on a 4-fold site of Ge, with 4 O at 1.74 to 1.75 Å. One Si lies on a 4-fold site of Ge, with 4 O at 1.59 to 1.65 Å. Those two atoms are 3.08 Å apart.", "largest_force_eV_per_Å": 0.03, "nearest_and_most_shifted_atoms": {"columns": "atom, x, y and z (Å from the defect's middle), Bader charge (e), and initial-state shift (eV; Al 2p, Ge 2p, O 1s and Si 2p) from its own site in the perfect crystal, or for one of the defect's own atoms from its reference", "rows": ["Al1 -1.218 0.220 0.913 +2.50 -0.02", "Si2 1.218 -0.220 -0.912 +3.23 -1.04", "O3 0.409 0.365 0.323 -1.62 -2.28", "O4 0.680 -1.673 -1.448 -1.44 -0.94", "O5 2.785 -0.442 -0.468 -1.44 -0.88", "O6 1.139 0.756 -2.235 -1.45 -0.91", "O7 -2.095 -0.476 -0.434 -1.40 -1.95", "O8 -1.852 1.768 1.432 -1.39 -1.83", "O9 -1.394 -0.812 2.321 -1.40 -1.90", "Ge10 3.650 0.177 0.916 +2.53 -0.48", "Ge11 -0.352 -2.126 -2.777 +2.53 -0.51", "Ge12 2.099 2.089 -2.794 +2.53 -0.46", "Ge13 -2.838 2.115 2.789 +2.50 -0.92", "Ge14 -0.441 -2.131 2.831 +2.51 -0.97", "Ge15 -3.712 -0.258 -0.924 +2.51 -0.98", "O16 -1.910 2.512 -1.445 -1.26 -0.56"]}, "references": {"Al_Ge(-1)": "One Al lies on a 4-fold site of Ge, with 4 O at 1.75 Å.", "Si_Ge(0)": "One Si lies on a 4-fold site of Ge, with 4 O at 1.63 Å."}, "primitive_cell_Å": ["4.9873 0.0000 0.0000", "-2.4936 4.3191 0.0000", "0.0000 0.0000 5.6746"], "supercell_matrix": [[0, 1, -2], [2, -1, 0], [-3, -2, 0]], "nearest_image_Å": 12.4}, "run_times": ["r²SCAN relaxation in VASP, with core levels and a triplet's single point, 3 runs (126 atoms): 1,317 to 1,675 s each on 16 vCPUs (AMD EPYC).", "r²SCAN relaxation of the perfect cell in VASP, with core levels (126 atoms): 855 s on 16 vCPUs (AMD EPYC).", "r²SCAN single point in VASP, and its Bader charges in critic2, 4 runs (126 atoms): 392 to 512 s each on 16 vCPUs (AMD EPYC).", "r²SCAN single points without a core hole and with each, in VASP, from a semilocal warm-up, 4 runs (126 atoms): 526 to 1,047 s each on 16 vCPUs (AMD EPYC).", "HSE06 single point without a core hole, in VASP, from a semilocal warm-up, 4 runs (126 atoms): 973 to 1,550 s each on 16 vCPUs (AMD EPYC, Intel Xeon).", "HSE06 single point with a core hole, in VASP, from a semilocal warm-up, 6 runs (126 atoms): 1,053 to 1,583 s each on 16 vCPUs (AMD EPYC, Intel Xeon).", "PBEsol single points without a core hole and with each, in VASP, from a semilocal warm-up, 4 runs (126 atoms): 282 to 688 s each on 16 vCPUs (AMD EPYC, Intel Xeon).", "PBEsol single point without a core hole, in VASP, from a semilocal warm-up (126 atoms): 123 s on 16 vCPUs (AMD EPYC)."]}